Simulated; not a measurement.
{"formula": "BaSrCrO4", "space_group": "P2_1/m", "property": "relaxed structure and formation energy", "method": {"name": "r²SCAN+U (U = 1 eV on Cr)", "program": "dft", "known_error": "On oxides and halides with a U in our tests, it missed measured formation enthalpies by 0.03 eV per atom and volumes by 1% on average. Its competing phases and elements may have used one too. Put on one zero, their energies agreed within 0.13 meV per atom in nine of ten, but about one magnetic run in fifty ended in another state."}, "notes": ["A learned potential took the relaxation's first steps, and DFT finished it. No distortion of lower symmetry was looked for, except any that an order of spins or orbitals brings, so the crystal may be unstable against one.", "The hull is built from a list of measured and predicted phases of these elements, in the same method. Most of those were relaxed by a learned potential and then loosely by DFT, which in a few left the potential's cell as it was.", "The energies of the metals with a U, and of O₂, F₂ and Cl₂, each have a shift that is fitted to measured formation enthalpies.", "A label such as O1 counts that element's sites, in the structure's order.", "The formation energy is relative to bcc Ba, fcc Sr (ferromagnetic in r²SCAN, unlike the real metal; the moments lower that metal by about 8 meV per Sr atom), Cr's fitted energy and O₂'s fitted energy.", "Our list of phases has no other structure of this formula, so none was compared.", "Its gap is called direct or indirect in the zone of the magnetic cell, which is twice as large as the crystal's primitive cell and folds its bands.", "In our tests on oxides, the gap in r²SCAN with a U missed measured ones by 0.5 eV on average, and was about as often too wide as too narrow.", "r²SCAN+U can choose the wrong magnetic order, or give one to a crystal that really has none."], "caution": "Some of these results are doubtful; see the notes after them.", "structure": {"cell": {"a": 5.899, "b": 5.859, "c": 7.255, "beta": 108.8}, "sites": [["Ba", "2e", 0.2108, 0.25, 0.4308], ["Sr", "2e", 0.3039, 0.25, 0.9613], ["Cr", "2e", 0.7498, 0.25, 0.8123], ["O", "2e", 0.9173, 0.25, 0.0597], ["O", "2e", 0.9351, 0.25, 0.6623], ["O", "4f", 0.4571, 0.5191, 0.2384]], "relaxed_in": "r²SCAN+U (U = 1 eV on Cr)", "before_relaxation": {"source": "a calculated one from the Alexandria database", "space_group": "P2_1/m", "cell": {"a": 5.997, "b": 5.991, "c": 7.307, "beta": 108.6}, "sites": [["Ba", "2e", 0.2145, 0.25, 0.4316], ["Sr", "2e", 0.3065, 0.25, 0.962], ["Cr", "2e", 0.7549, 0.25, 0.8147], ["O", "2e", 0.9262, 0.25, 0.0626], ["O", "2e", 0.9403, 0.25, 0.6624], ["O", "4f", 0.454, 0.5205, 0.2355]]}}, "values": {"formation_energy_eV_per_atom": -2.738, "energy_above_hull_meV_per_atom": 49, "band_gap_eV": 2.06, "gap_is_direct": false, "least_direct_gap_eV": 2.1, "density_g_per_cm3": 4.77, "volume_Å3_per_atom": 16.95, "magnetic_order": "antiferromagnetic", "kind_of_order_is_decided_in_this_method": false, "net_moment_μB_per_formula_unit": 0.0, "dimensions_of_bonding": 3, "is_polar": false, "nearest_neighbours_Å": {"Cr–O": 1.75, "Sr–O": 2.48, "Ba–O": 2.69}, "neighbours": {"Ba": "8 O at 2.69 to 3.07 Å", "Sr": "8 O (6 at 2.48 to 2.69 and 2 at 3.19 Å) and 2 Cr at 3.09 and 3.15 Å [1 more O at 3.45 Å]", "Cr": "4 O (1 at 1.75, 1 at 1.77 and 2 at 1.78 Å) [CrO₄ tetrahedron, angles 99 to 113°]", "O1": "1 Cr at 1.75 Å, 3 Sr (1 at 2.60 and 2 at 3.19 Å) and 1 Ba at 2.69 Å", "O2": "1 Cr at 1.77 Å, 1 Sr at 2.53 Å and 3 Ba (1 at 2.69 and 2 at 3.07 Å)", "O3": "1 Cr at 1.78 Å, 2 Sr at 2.48 and 2.69 Å and 2 Ba at 2.80 and 2.90 Å"}, "shortest_distances_of_other_pairs_Å": {"Ba–Cr": 3.47, "Ba–Sr": 3.62, "Sr–Sr": 3.66}, "lowest_mixture_of_other_formulas": [{"formula": "Ba2CrO4", "space_group": "Pnma", "share_of_atoms": 0.5, "formation_energy_eV_per_atom": -2.773, "structure_is_from": "the Materials Project"}, {"formula": "Sr2CrO4", "space_group": "Pna2_1", "share_of_atoms": 0.5, "formation_energy_eV_per_atom": -2.801, "structure_is_from": "the Materials Project"}], "energy_above_that_mixture_meV_per_atom": 49}, "notes_on_the_results": {"notes": ["The lowest orders that were compared lie within 1 meV per magnetic atom of each other, so in this method the crystal would order only below about 10 K, if at all, unless other pairs of spins couple more strongly.", "Through its 8 O, Ba shares faces with 2 Sr, edges with 4 Ba, 2 Sr and 3 Cr, and corners with 2 Ba, 4 Sr and 2 Cr. Through its 8 O, Sr shares faces with 2 Ba, edges with 2 Ba, 4 Sr and 4 Cr, and corners with 4 Ba and 2 Sr. Through its 4 O, Cr shares edges with 3 Ba and 4 Sr, and corners with 2 Ba.", "The magnetic order is undecided, since the lowest states are too close to rank with confidence.", "The gap depends on the order: in r²SCAN+U and on the same k-points, another state, with a net moment of 2.0 μB per formula unit, has a gap that is 0.19 eV narrower.", "Occupations of the d shells' natural orbitals, out of 1 for each spin, with U = 1 eV on Cr: Cr, majority 0.97 × 2, 0.38, 0.36 × 2 and minority 0.31 × 2, 0.30, 0.21, 0.20.", "The electrons with a U may settle in several states, and this is the lowest that a search found in this cell."]}, "run_times": {"relaxation_and_ground_state": ["The learned potential PET-OMat, first guess at the structure, which DFT may not use (14 atoms): 9 s on 4 vCPUs (AMD EPYC).", "r²SCAN+U single point, 7 runs (14 atoms): from 8 s (40 k-points, light settings) to 17 s (40 k-points, spin-polarised, light settings) on 4 vCPUs (AMD EPYC), summing to 92 s.", "r²SCAN+U single point, 15 runs (spin-polarised): from 9 s (28 atoms, 20 k-points, light settings) to 33 s (28 atoms, 80 k-points) on 16 vCPUs (AMD EPYC), summing to 3.5 min.", "r²SCAN+U search for the lowest filling of the orbitals, 2 runs (spin-polarised, light settings): 17 s (28 atoms, 9 k-points) and 24 s (14 atoms, 12 k-points) on 4 vCPUs (AMD EPYC).", "r²SCAN+U relaxation (14 atoms, 40 k-points, spin-polarised, 6 steps): 20 s on 16 vCPUs (AMD EPYC).", "r²SCAN+U single point with band energies, 2 runs (28 atoms, 80 k-points, spin-polarised): 54 s (bands at 59 k-points) and 83 s (bands at 110 k-points) on 16 vCPUs (AMD EPYC).", "Together these used 1.8 vCPU-hours."]}}